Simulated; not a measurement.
{"formula": "La3CuSnSe7", "space_group": "P6_3", "property": "electronic permittivity and Born charges", "method": {"name": "HSE06 perturbation theory, with the ions held, on the structure from r²SCAN+rVV10", "program": "dft", "known_error": "In our tests of HSE06 on 19 crystals without moments, the electronic permittivity was typically 2% from the measured one, and at worst 35% too low."}, "notes": ["The indices and the reflectance, at normal incidence, hold well below the gap and above the vibrations, and the polarisability is by Clausius and Mossotti's relation. A single permittivity is a mean over directions, and the single index and the reflectance follow from the mean electronic permittivity. The principal indices are listed lowest first, and the birefringence is their spread.", "Tensors have x along a and y in the plane of a and b, and a Born tensor is that of the atom at its site's listed position, with a row for each direction of the field. An element's sites are numbered in the structure's order.", "The structure's stability wasn't tested in HSE06.", "The values leave out spin–orbit coupling.", "The remaining notes are on the crystal's structure and ground state.", "r²SCAN+rVV10 puts Cu's and Ag's filled d levels too high, so such a compound's gap is typically 0.6 to 1.1 eV too narrow, and can close."], "values": {"electronic_permittivity": 7.62, "refractive_index": 2.76, "principal_refractive_indices": [2.742, 2.769, 2.769], "birefringence": 0.026, "reflectance_below_the_gap": 0.219, "electronic_polarisability_Å3_per_formula_unit": 51.6, "electronic_permittivity_tensor": [[7.67, 0, 0], [0, 7.67, 0], [0, 0, 7.52]], "born_charges_e": [{"site": "La", "mean": 4.23, "tensor": [[3.75, -0.18, -0.37], [-0.04, 5.16, -0.53], [-0.2, 0.08, 3.77]]}, {"site": "Cu", "mean": 0.35, "tensor": [[0.41, -0.03, 0], [0.03, 0.41, 0], [0, 0, 0.25]]}, {"site": "Sn", "mean": 3.04, "tensor": [[2.89, 0.15, 0], [-0.15, 2.89, 0], [0, 0, 3.33]]}, {"site": "Se1", "mean": -2.21, "tensor": [[-2.09, -0.06, 0], [0.06, -2.09, 0], [0, 0, -2.44]]}, {"site": "Se2", "mean": -2.19, "tensor": [[-2.53, 0.24, -0.35], [0.3, -2.29, 0.09], [-0.47, 0.04, -1.74]]}, {"site": "Se3", "mean": -2.43, "tensor": [[-3.13, -0.09, -0.08], [-0.26, -1.76, 0.14], [0, 0.13, -2.41]]}]}, "structure": {"cell": {"a": 10.719, "c": 6.313}, "sites": [["La", "6c", 0.1372, 0.3561, 0], ["Cu", "2a", 0, 0, 0.4624], ["Sn", "2b", "1/3", "2/3", 0.5804], ["Se", "2b", "1/3", "2/3", 0.1864], ["Se", "6c", 0.0858, 0.5701, 0.7451], ["Se", "6c", 0.099, 0.2532, 0.4751]], "relaxed_in": "r²SCAN+rVV10", "starting_structure": "a calculated one from the Materials Project"}, "ground_state": {"method": "r²SCAN+rVV10", "program": "dft", "energy_above_hull_meV_per_atom": 0, "magnetic_order": "none"}, "notes_on_the_results": {"notes": ["The field's k-mesh was a little too coarse. So the response is corrected by two thirds of the change that r²SCAN shows from that mesh to a converged one, since HSE06's electronic permittivity changed by about that share in our tests. Uncorrected, its mean is 7.45."]}, "run_times": {"this_property": ["HSE06 single point (24 atoms, 12 k-points): 5.8 min on 16 vCPUs (Intel Xeon).", "HSE06 DFPT permittivity and Born charges with their ground state (24 atoms, 12 k-points): 1.8 h on 16 vCPUs (AMD EPYC).", "r²SCAN DFPT permittivity and Born charges with their ground state, 2 runs (24 atoms): 6.0 min (12 k-points) and 27 min (45 k-points, 288-point k-mesh for the field's response in a reduced basis) on 16 vCPUs (AMD EPYC).", "Together these used 39 vCPU-hours."]}}